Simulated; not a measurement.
{"defect": "a regular Hf atom, as a place where a carrier may trap itself", "place": "0.9 Å into the amorphous HfO₂ from interface 2, amorphous HfO₂ over amorphous SiO₂", "stack": "amorphous HfO₂ on amorphous SiO₂", "series": ["regular sites of one stack as traps, in a stack of amorphous HfO₂ on amorphous SiO₂"], "model": "The clean cell has 225 atoms and is 11.0 × 11.0 Å in the plane. It repeats 12 Å of amorphous HfO₂ and 12 Å of amorphous SiO₂, with no vacuum. The periodic stack has 12 Å of amorphous HfO₂ and 12 Å of amorphous SiO₂, with two abrupt interfaces and no hydrogen. Both glasses were melted and quenched together, with walls to keep their cations from mixing, on the learned potential NEP89, and then annealed on the learned potential PET-MAD, while a restraint kept the layers from polarising along the normal. This one was chosen from 12 that r²SCAN relaxed, by their energies, gaps, built-in fields and odd coordinations. r²SCAN aged it by keeping whichever of 441 local disturbances lowered it, and relaxed its atoms and its period at a fixed area. It is one model of many possible local structures.", "method": "Plane-wave PAW DFT in our DFT code, with waves that fade out about a cutoff of 510 eV and end at 561, the one k-point (¼, ¼, ¼) and 0.01 eV of Gaussian smearing. The meta-GGA r²SCAN and the screened hybrid HSE06 each relaxed all the atoms, at a fixed lattice. The learned potential PET-MAD, which knows no charge, relaxed 32 starts near this site and proposed 2 forms. Rough neutral single points, and then the relaxed states' orbitals, suggested which charges could be stable with the Fermi level between about -0.5 and 7.0 eV on HSE06's scale below. No charge past ±4 was tried, nor past ±2 in a cell that differs from the clean one only by an O atom or an added H. r²SCAN relaxed the likeliest forms, and some that were built by rule, with the charge 0 or −1. In each charge that it held, it also relaxed any new form among the lowest two that another learned potential found from those forms and 32 or more distortions. That search had two rounds, whose starts and forms are counted together, repeats included. The second had more and other distortions, and handed up to twice as many forms to r²SCAN. HSE06 relaxed the lowest of them and further starts, with the charge 0 or −1. Each charge's lowest state was then solved again, in every functional, with a free spin and a search for lower electronic states. A charge counts only if it stays at the defect. Its periodic images are removed by this study's own solution of Komsa and Pasquarello's model, with a Gaussian charge and a fitted dipole between layers of calculated permittivity, lined up at the far atoms. As a check, HSE06 relaxed each state again in a cell of twice the area, without that search. A layer's band edges are calculated apart, in the same functional on a k-mesh, and lined up by the potential at its inner atoms. They are the bulk material's, and lack a thin layer's confinement, though a monolayer's are those of the lone sheet. A crystal's have r²SCAN's shift from spin–orbit coupling, which nothing else has, and a glass's lie in the tails of its bands. No energy has vibrations or temperature.", "known_errors": "Against 10 measured levels of dangling bonds at Si and SiC under SiO₂, HSE06 was 0.58 eV off on average (28% of the gap). That failed our check, as it did no better between like cases than predicting no change. On Si its +1/0 levels were on average 0.31 eV too low (28%), and its 0/−1 levels 0.13 eV too high (12%). On SiC those of a C adatom over a second-layer C, which may not be the measured centre, were 2.01 eV too high (62%). Against 46 measured levels of main-group defects in bulk crystals, placed in the middle of such stacks' channels, HSE06 gave a value for 43, and was 0.13 eV off on average (7% of the gap). That missed our marks, but beat predicting no change between like cases. Against 24 measured levels of transition metals placed likewise, HSE06 was 0.18 eV off on average (13% of the gap). That passed our check. Against 9 measured levels in insulators, which are less surely assigned, HSE06 gave a value for 7, and was 0.54 eV off on average (8% of the insulator's calculated gap), mostly too low. That missed our marks, but beat predicting no change between like cases. Against 36 measured valence offsets at insulators, HSE06 was 0.73 eV off on average (36% of their size), mostly too low. That missed our marks, but beat predicting no change between like cases. HSE06's isotropic hyperfine couplings were a median of 22% from 9 measured ones. That missed our marks, but beat predicting no change between like cases. This stack's HSE06 barrier for holes from amorphous HfO₂ into amorphous SiO₂, as a mean over its interfaces, is 0.37 eV (36%) under the median of 2 laboratories' measurements. A 4×4 k-mesh moved r²SCAN's formation energies of seven defects by up to 0.03 eV (about 1%) in a stack on Si that is 12 Å wide, and a Si vacancy's by 0.18 eV (about 5%) in one of 11 Å. The search for forms had one round unless the method says two, and it can miss a lower one, above all in a glass. After one round, a harder search put some charge over 0.1 eV lower in r²SCAN in 18 of 70 random defects, by 0.55 eV on average (19% of those formation energies) and up to 1.3. After two, a third round did so in 8 of 50 others, by 0.47 eV on average (23% of those formation energies) and up to 1.0. A state with fewer than two unpaired electrons had our DFT code's light search for lower electronic states, and its standard one lowered none of 180 such states. In 139 defects, VASP's r²SCAN levels on the same structures differed by 0.02 eV on average (0.8% of the first layer's HSE06 gap).", "notes": ["The clean stack has this site as it stands, so the formation energies are only those of charging or reshaping it.", "None of the other charges that were tried gave HSE06 a deep level in that range. This cell can't show a shallow level."], "conventions": "Edges, levels and orbitals count from each functional's own valence edge of amorphous HfO₂, where that layer comes nearest to the defect. A formation energy has the Fermi level there. Atoms keep their numbers in the clean stack. The near atoms' places count from the defect's centre, with z across the layers. Each is at its periodic image nearest that, so a bond may cross the cell's edge. An IAO charge is an atom's charge in our DFT code's intrinsic atomic orbitals.", "the_site_in_the_clean_stack_in_HSE06": {"atoms": [{"atom": "Hf16", "bonds_angstrom": ["O 1.981", "O 1.991", "O 2.015", "O 2.087", "O 2.128"], "iao_charge": 1.61}]}, "band_edges_eV": {"HSE06": {"amorphous HfO₂": {"valence": 0.0, "conduction": 5.55}, "amorphous SiO₂": {"valence": -0.48, "conduction": 6.99}}, "HISS": {"amorphous HfO₂": {"valence": 0.0, "conduction": 6.36}, "amorphous SiO₂": {"valence": -0.59, "conduction": 7.95}}, "TASK": {"amorphous HfO₂": {"valence": 0.0, "conduction": 5.32}, "amorphous SiO₂": {"valence": -0.5, "conduction": 8.0}}, "r²SCAN": {"amorphous HfO₂": {"valence": 0.0, "conduction": 4.44}, "amorphous SiO₂": {"valence": -0.4, "conduction": 5.96}}}, "lowest held charges as the Fermi level rises through the gap of amorphous HfO₂": {"HSE06": ["0"], "HISS": ["0"], "TASK": ["0"], "r²SCAN": ["0"]}, "charge_states": [{"charge": "0", "formation_energy_eV": {"HSE06": 0.0, "HISS": 0.0, "r²SCAN": 0.0}, "in_HSE06": {"net_spin_moment_mu_B": 0, "atoms": [{"atom": "Hf16", "bonds_angstrom": {"O214": 1.981, "O59": 1.991, "O112": 2.015, "O208": 2.088, "O102": 2.128}, "iao_charge": 1.61, "iao_charge_in_the_clean_stack": 1.61}], "largest_move_of_a_host_atom_angstrom": {"within 5 Å": 0.0, "beyond": 0.0}, "included_correction_for_periodic_images_eV": 0.0, "near_atoms_angstrom": {"Hf16": [0.0, 0.0, 0.0], "O214": [1.91, 0.41, 0.32], "O59": [-0.41, -1.67, -1.0], "O112": [-0.89, -0.89, 1.57], "O208": [-1.15, 1.02, -1.41], "O102": [-0.86, 1.69, 0.97], "O170": [0.94, 2.67, -0.99], "O225": [2.44, -1.45, -1.69], "O60": [1.07, 0.88, -3.01], "Hf21": [-1.0, 3.17, -0.67], "Si150": [-2.74, 1.1, -1.71], "Si128": [-0.46, -2.46, -2.4], "Hf22": [-2.7, 0.02, 2.33], "Si138": [1.81, 2.11, -2.26], "O216": [-3.53, 1.15, -0.33], "Hf39": [-0.31, -2.5, 2.79], "Hf4": [3.7, -0.25, -0.74]}}, "change of HSE06's formation energy in a cell of twice the area, eV": 0.0}], "charges_tried_and_not_held": {"HSE06": {"−1": "an electron lay in the stack's own empty states, wholly or in part"}, "r²SCAN": {"−1": "an electron lay in the stack's own empty states, wholly or in part"}}, "run_times": ["r²SCAN relaxation in our DFT code (225 atoms): 109 s on 16 vCPUs (AMD EPYC).", "search of the defect's forms with the learned potential PET-MAD, 2 runs (225 atoms): 166 to 216 s each on 16 vCPUs (AMD EPYC).", "r²SCAN single point with a search for lower states in our DFT code (225 atoms): 203 s on 16 vCPUs (AMD EPYC).", "r²SCAN rough single points on the proposed forms in our DFT code (225 atoms): 43 s on 16 vCPUs (AMD EPYC 9755).", "r²SCAN relaxation in our DFT code, 2 runs (225 atoms): 12 to 29 s each on one H100.", "relaxations with a learned potential, and not DFT, 2 runs (225 atoms): 7 to 12 s each on one shared H100.", "r²SCAN single point with a search for lower states in our DFT code (225 atoms): 15 s on one H100.", "HSE06 relaxation in our DFT code (225 atoms): 633 s on 16 vCPUs (AMD EPYC).", "HSE06 single point with a search for lower states in our DFT code (225 atoms): 48 s on one H200.", "HSE06 relaxation in our DFT code, 4 runs (225 to 450 atoms): 18 to 98 s each on one H100.", "HSE06 single point with a search for lower states in our DFT code (225 atoms): 48 s on one H100.", "HISS single point with a search for lower states in our DFT code (225 atoms): 65 s on one H100.", "HISS single point with a search for lower states in our DFT code (225 atoms): 75 s on one H200.", "TASK single point with a search for lower states in our DFT code (225 atoms): 15 s on one H100.", "TASK single point with a search for lower states in our DFT code (225 atoms): 191 s on 16 vCPUs (AMD EPYC)."]}